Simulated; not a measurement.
{"formula": "U3O8(OH)2", "space_group": "P-1", "property": "lattice thermal conductivity", "of": {"temperature_K": 600}, "method": {"name": "the phonons' Boltzmann equation with three-phonon, four-phonon and isotope scattering, and wave-like tunnelling between branches, on forces from r²SCAN", "program": "The DFT code, phono3py 4.13 and FourPhonon 1.3, with our own scripts for the force constants", "known_error": "In our tests near 300 K, some in PBEsol, crystals that were too anharmonic for this method or had imaginary modes came out at 0.3 to 4 times the measured value."}, "notes": ["The crystal is taken as perfectly ordered, and any mixing of its elements on one kind of site, as in a solid solution, would usually lower the conductivity, and greatly if their masses differ widely.", "An element's sites are numbered in the order in which the structure lists them.", "Wavevectors q are in the reciprocal axes of the conventional cell.", "The vibrations are calculated without spin–orbit coupling, which can shift them with such heavy atoms.", "The remaining notes are on the crystal's structure and ground state.", "Where empty 5f levels set the gap, that in r²SCAN can be far narrower than a hybrid functional's, and we haven't tested it against measurement.", "With spin–orbit coupling a gap in r²SCAN is usually too narrow, so it needn't be nearer the real one than the gap without."], "caution": "Some of these results are doubtful; see the notes after them.", "structure": {"cell": {"a": 5.53, "b": 5.856, "c": 7.463, "alpha": 74.6, "beta": 72.29, "gamma": 73.58}, "sites": [["U", "1a", 0, 0, 0], ["U", "2i", 0.4487, 0.5616, 0.249], ["O", "2i", 0.0994, 0.9324, 0.2277], ["O", "2i", 0.2124, 0.3776, 0.3385], ["O", "2i", 0.3033, 0.6879, 0.9585], ["O", "2i", 0.3048, 0.6795, 0.5474], ["O", "2i", 0.3084, 0.2427, 0.851], ["H", "2i", 0.116, 0.7024, 0.5918]], "relaxed_in": "r²SCAN", "starting_structure": "a calculated one from the Materials Project"}, "values": {"conductivity_W_per_m_K": null}, "ground_state": {"method": "r²SCAN", "program": "dft", "energy_above_hull_meV_per_atom": 0, "magnetic_order": "none"}, "notes_on_the_results": {"notes": ["The conductivity isn't settled, since the calculation gives its phonons a mean width of 41.0% of their frequencies, counting none as over 100%, which is too wide for the method, whose limit is 8%. That width may be the method's error, since the crystal has stiff bonds, with phonons up to 3583 cm⁻¹, and where such bonds swing, as in a molecular ion, this method can overstate four-phonon scattering. Without four-phonon scattering, whose calculated rates are unsure once they are so high, the mean width would be 5.3%. The fitted force constants give no imaginary phonon.", "The solution itself came to 1.63 W/(m K), as a mean over directions. That and the figures below may be far off, and count as no values. In our tests, crystals that were too anharmonic mostly came out at 0.4 to 0.9 times their measured conductivities, but CuI at 4 times. The force constants were fitted to the forces in 142 randomly displaced supercells, with Born charges found by perturbation theory with r²SCAN.", "By direction, the solution came to 2.21 W/(m K) along a, 1.17 along b and 1.29 along c, and its principal values are 1.04, 1.45 and 2.39. The lowest lies 33° from b.", "The heat capacity is 2.52 MJ/(m³ K). In displacements as large as classical thermal motion's, the cubic forces are 27% of the harmonic ones. The strongest bonds set that figure, which says little of a loosely held atom. Over all the modes, most of which carry little heat, the phonons' widths are on average 41.0% of their frequencies, and would be 5.3% without four-phonon scattering. Four-phonon collisions make 49% of the scattering of those that carry the heat.", "Half of the heat is carried by phonons below 38 cm⁻¹, and nine tenths below 89, in a spectrum that reaches 3583 and whose widest gap runs from 942 to 3558. Half is carried by free paths of over 10 nm, in modes that hold 0.69% of the heat capacity. Half is carried by phonons that are faster than 2.3 km/s, and half by those that live longer than 4.1 ps. These medians follow whichever modes still carry the heat, so more scattering can raise them. Those figures are of the mean over directions. In the worst one, half of the heat is carried by modes that hold 0.36% of the heat capacity, and the carriers' velocities have a median component that way of 1.5 km/s, and their lifetimes a median of 4.7 ps. In the best, those are 0.60%, 1.9 km/s and 3.8 ps.", "By frequency, in steps of 25 cm⁻¹ from zero, the shares of the heat are 22, 46, 20, 5, 1, 1, 0, 0 and 0%, with 5% above 225. By branch, counted from the lowest at each wavevector, the first 6 carry 26, 30, 32, 2, 2 and 0%, and the other 39 together 7%.", "These are the 8 modes with the largest shares of the heat on this mesh of 567 wavevectors, each with its number of equivalent wavevectors, its frequency, speed and lifetime, and their joint share: branch 3 at q = (0, 1/9, 0), ×2, 26 cm⁻¹, 4.6 km/s, 13 ps, 3.7%; branch 3 at q = (1/9, 0, 0), ×2, 29 cm⁻¹, 4.2 km/s, 9.5 ps, 2.3%; branch 2 at q = (0, 1/9, 0), ×2, 15 cm⁻¹, 3.2 km/s, 17 ps, 2.3%; branch 1 at q = (0, 1/9, 0), ×2, 12 cm⁻¹, 1.9 km/s, 46 ps, 2.3%; branch 2 at q = (0, 0, 1/7), ×2, 15 cm⁻¹, 2.5 km/s, 22 ps, 1.9%; branch 3 at q = (1/9, 1/9, 1/7), ×2, 30 cm⁻¹, 4.1 km/s, 7.7 ps, 1.8%; branch 3 at q = (0, 0, 1/7), ×2, 30 cm⁻¹, 4.6 km/s, 6.3 ps, 1.8%; branch 1 at q = (0, 0, 1/7), ×2, 11 cm⁻¹, 1.9 km/s, 28 ps, 1.3%. The modes nearest Γ also stand for the longer waves that the mesh misses, so their shares, and those of the lowest frequencies, depend on the mesh. The four-phonon rates are sampled at random, so the lifetime and share of a mode that is scattered mostly that way can be far off.", "It would be 77% higher without four-phonon scattering, the same with one isotope of each element, and the same by relaxation times. Tunnelling between modes gives 45% of it, or 0.73 W/(m K), which is left out of the shares of the heat above. Our own correction for the longest sound waves, which phono3py's mesh samples poorly, gives 8% of the conductivity. In grains of 100 nm, whose walls scatter every phonon, it is 1.48 W/(m K), or 91% as much. That includes 0.73 W/(m K) of tunnelling, which was calculated again with the walls' scattering added to the modes' widths. Of the heat in those grains, tunnelling aside, half is carried below 42 cm⁻¹ and nine tenths below 97, and the lowest three branches carry 86%. With tunnelling, the conductivity within such a grain is 2.05 W/(m K) along a, 1.04 along b and 1.17 along c. Tunnelling isn't calculated again for the mean values without four-phonon scattering and with one isotope of each element, but is held at 0.73 W/(m K).", "By the fitted force constants, the lowest optical mode at Γ is 89 cm⁻¹, with 73% of its kinetic energy on O (23% on O2 and 19% on O5) and 26% on U (26% on U2); and the lowest mode of the waves that double the cell, at q = (0, 0, 1/2), is 26 cm⁻¹, moving the atoms mostly along b, with 82% of its kinetic energy on U (53% on U2 and 29% on U1) and 18% on O. Under 40 cm⁻¹ the fit can be off by tens of cm⁻¹, and can hide a weak instability. A mode can be low because its atoms are heavy, so these shares needn't show which atom is held most loosely.", "At 600 K its phonons are strongly damped. Heat then also shifts their frequencies, which is left out, and can change the value by a third or more. The widths and the four-phonon share may be too high, and the conductivity too low, since the crystal has stiff bonds, with phonons up to 3583 cm⁻¹, and where such bonds swing, as in a molecular ion, this method can overstate four-phonon scattering. Hydrogen's zero-point motion is large, and its effect on the force constants is left out. In our test, r²SCAN gave LiH 1.5 times its measured conductivity, and NaH 3 times a pressed pellet's.", "A separate calculation of its harmonic spectrum, by frozen waves, found no imaginary mode at its own wavevectors.", "The remaining notes are on the crystal's structure and ground state.", "Only estimates put some other structures of this formula higher, so one may still be lower. They rest on stored DFT results in the DFT code's r²SCAN+rVV10, shifted by a fit to the scale of the DFT code's r²SCAN. Only the shift depends on structures that a learned potential relaxed."]}, "run_times": {"this_property": ["Drawing of randomly displaced supercells: 2 s on 4 vCPUs (AMD EPYC).", "r²SCAN single point, 62 runs: from 12 s (45 atoms, 4 k-points) to 33 s (45 atoms, 2×2×2 k-mesh) on 4 vCPUs (AMD EPYC), summing to 25 min.", "r²SCAN single point, 84 runs: from 5 s (75 atoms, 4 k-points) to 27 s (75 atoms, 12 k-points) on 16 vCPUs (AMD EPYC), summing to 19 min.", "r²SCAN DFPT permittivity and Born charges with their ground state (15 atoms, 75 k-points, 144-point k-mesh for the field's response in a reduced basis, 600-point k-mesh for the sum of the electric susceptibility): 3.3 min on 16 vCPUs (AMD EPYC).", "phono3py and FourPhonon, phonon Boltzmann transport with three-phonon scattering and randomly sampled four-phonon processes, after a fit of force constants to given forces (15 atoms, 567 three-phonon q-points): 11 min on 16 vCPUs (AMD EPYC).", "Together these used 11 vCPU-hours."]}}